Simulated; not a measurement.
{"formula": "CsY(SeO4)2", "space_group": "P-3m1", "property": "point defect", "of": {"defect": "Cs vacancy"}, "method": {"name": "r²SCAN supercell at one k-point, searched from several starting structures in PBEsol, corrected for its size, and set against HSE06's band edges", "program": "VASP 6.6.1, with our DFT code for the band edges and the permittivity, and pydefect 0.10.1 for the correction"}, "notes": ["Charges from +1 to −1 were calculated, in a supercell of 48 atoms whose images lie 10.3 Å apart. There, at one mean-value k-point, away from Γ, VASP relaxed five defect structures with PBEsol, and then, with r²SCAN, the best at each charge that the defect held. A relaxation stops, often at its first step in the second functional, once it is predicted to gain under 4 meV more in the first or 8 meV in the second, and that gain is counted. One that runs out of steps may have up to 50 meV left. The size correction (after Kumagai and Oba) uses a static permittivity of 5.4 to 6.9 by axis.", "The remaining notes are on the crystal's structure and ground state.", "The gap in r²SCAN is typically 20 to 30% too narrow, by our tests."], "caution": "Some of these results are doubtful; see the notes after them.", "values": {"stable_charges": null, "transition_levels": null, "formation_energy_with_fermi_level_at_valence_band_top_eV": null, "formation_energy_with_fermi_level_in_mid_gap_eV": null}, "structure": {"cell": {"a": 5.701, "c": 8.629}, "sites": [["Cs", "1a", 0, 0, 0], ["Y", "1b", 0, 0, 0.5], ["Se", "2d", "1/3", "2/3", 0.2735], ["O", "2d", "1/3", "2/3", 0.0866], ["O", "6i", 0.1773, 0.8227, 0.3408]], "relaxed_in": "r²SCAN", "starting_structure": "a calculated one from the Open Quantum Materials Database"}, "ground_state": {"method": "r²SCAN", "program": "our DFT code", "energy_above_hull_meV_per_atom": 9, "magnetic_order": "none"}, "notes_on_the_results": {"notes": ["The band edges are HSE06's, by our DFT code, 6.2 eV apart. Aligned by the mean electrostatic potential, HSE06's valence-band top lies 0.85 eV below r²SCAN's, and its conduction-band bottom 0.44 eV above r²SCAN's, whose gap is 4.86 eV with the supercell's settings. Unless it is said below, a deep level stays put while those edges move, so its depth changes by that edge's shift.", "The defect's levels aren't settled, since at a charge of +1 the whole cell rearranged. Started from the same rearrangement, the perfect supercell falls by 0.10 eV in PBEsol, so at the search's rough settings the crystal itself isn't stable.", "The study goes on without counting those runs of the defect, so none of the numbers below is settled. That leaves no calculated state at a charge of +1, though one there may be stable. It may lie far lower, so any formation energy below may be far too high, and any charge beyond those that were calculated is a guess. As the Fermi level rises through the gap, the defect's charge goes from 0 to −1. (0/−1) lies 1.85 eV above the valence-band top and 4.31 eV below the conduction-band bottom: its hole traps itself on a single O (one with 2 Cs and 1 Se neighbours). That comes from the closed shell's own orbital, counted from the band edge, which avoids the self-interaction that spreads such a carrier. This level moves with that edge, so HSE06's shift is no part of its depth.", "At a charge of −1, its 12 nearest O (at first 3.38 to 3.42 Å away) move by up to 0.2 Å outwards and 0.1 Å inwards, and its 6 nearest Se (at first 4.05 Å away) move about 0.05 Å outwards. At a charge of 0 the defect has the trapped hole. 82% of its orbital is on one O, with 8% on another O nearby. The first O's bond to Se, of 1.62 Å, lengthens by 0.11 Å, and its 2 bonds to Cs, of 3.29 Å, lengthen by 0.31 Å. The O moves 0.21 Å relative to those neighbours.", "Formation energy, not settled: 0.85 eV with the Fermi level in mid-gap (2.07 eV at the valence-band top and −2.23 eV at the conduction-band bottom), with a chemical potential, counted from the element at 0 K, of −3.99 eV for Cs, in equilibrium with solid Cs₂SeO₄ from the Materials Project, solid SeO₂ from the Materials Project and solid Y₂(SeO₃)₃ (structure by analogy). By these energies the crystal can't form from O₂ at 1000 K and 1 bar (−1.10 eV for O), so the growth that needs the least of that gas is taken, whether or not it is the best. Under the conditions that favour it least, it costs 0.42 eV more. Where the energy is below zero, the defect would form until it had moved the Fermi level.", "At a charge of 0 the defect can capture an electron from the conduction-band bottom, which frees 4.31 eV. Its luminescence isn't settled, since its levels aren't, so these numbers are only for information. The atoms then move, by 4.9 amu^½ Å in mass-weighted distance, and give 1.59 eV to phonons, so the emission peaks at 2.71 eV. Of that relaxation, 0.50 eV is the correction for the cell's size, mostly for the ions' polarisation beyond it. The motion and its forces are only those within the cell. By the forces that set off that motion, the phonons' mean energy is 71 meV, and so the Huang–Rhys factor is 22. That makes the band 0.79 eV wide at half its height in the cold, and 0.85 eV at 300 K. The two states' parabolas cross 1.2 eV up, which is the classical barrier to capture without light. Any error in HSE06's gap passes into these energies.", "At a charge of +1 at least one starting structure didn't settle, or rearranged the whole cell, and is left out.", "The remaining notes are on the crystal's structure and ground state.", "The crystal lies 9 meV per atom above another structure of this formula, one from Alexandria in space group P-3."], "on_the_method": {"known_error": "This sort of defect wasn't checked systematically, but donors' levels deeper than 0.1 eV were 0.4 eV from measured ones on average, and anion vacancies' 0.6 eV; formation energies were 0.5 eV off for Schottky and Frenkel pairs, nearly all in halides, and a like calculation of neutral oxygen vacancies was 0.8 eV off."}}, "run_times": {"this_property": ["Our DFT code, r²SCAN single point (12 atoms, 48 k-points): 8 s on 4 vCPUs (Intel Xeon).", "Our DFT code, HSE06 single point with band energies (12 atoms, 36 k-points, bands at 2 k-points): 37 s on 16 vCPUs (Intel Xeon).", "Our DFT code, r²SCAN single point with band energies (12 atoms, 100 k-points, bands at 4 k-points): 11 s on 4 vCPUs (Intel Xeon).", "Our DFT code, r²SCAN DFPT Γ-point phonons, permittivity and Born charges with their ground state (12 atoms, 48 k-points, further k-points of its own for the field's response): 26 s on 16 vCPUs (Intel Xeon).", "pydefect, finite-size charge corrections, 13 runs: 2 to 4 s each on 4 vCPUs, summing to 36 s.", "Its runs, timed or not, include those on the perfect crystal, and any on an element, but not those behind its hull of competing phases."]}}